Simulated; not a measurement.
{"formula": "Sr2YSbO6", "space_group": "P2_1/c", "property": "point defect", "of": {"defect": "Sr vacancy"}, "method": {"name": "HSE06 supercell at one k-point, with the atoms held where r²SCAN left them after a search in PBEsol, and corrected for its size", "program": "VASP 6.6.1, with our DFT code for the band gap and the permittivities, and pydefect 0.10.1 for the correction", "known_error": "This sort of defect wasn't checked systematically, but donors' levels deeper than 0.1 eV were 0.3 eV from measured ones on average, and anion vacancies' 0.5 eV; it binds localised holes less deeply than our study in r²SCAN, by up to 2 eV in the widest gaps."}, "notes": ["Charges from +4 to −2 were calculated, in a supercell of 80 atoms whose images lie 11.6 Å apart. There, at one mean-value k-point, away from Γ, VASP relaxed 60 defect structures with PBEsol, and then, with r²SCAN, the best at each charge that the defect held. A relaxation stops, often at its first step in the second functional, once it is predicted to gain under 4 meV more in the first or 8 meV in the second, and that gain is counted. One that runs out of steps may have up to 50 meV left. The size correction (after Kumagai and Oba) uses a static permittivity of 15.4 to 17.5 by axis.", "VASP then ran HSE06 on six of the defect's structures and on the perfect cell, with the atoms held. Those are the states that were stable in r²SCAN or might become so, and the hybrid hasn't tested any other charge. The valence-band top is the perfect cell's highest level, moved by r²SCAN's step from its k-point to the true top, and the gap of 5.8 eV is HSE06's by our DFT code. These values leave out spin–orbit coupling, which hardly changes the ground state's gap.", "At a charge of 0 or above, the vacancy's holes can bond the anions around it in many ways. So further starting structures brought those anions together, or moved one towards the empty site. The most promising new structures, if any, were also relaxed in r²SCAN, and count where it finds them clearly lower. A still lower one isn't ruled out.", "Only the nearest neighbours are listed, so longer bonds may be left out.", "The remaining notes are on the crystal's structure and ground state.", "The gap in r²SCAN is typically 20 to 30% too narrow, by our tests."], "caution": "Some of these results are doubtful; see the notes after them.", "values": {"host_band_gap_eV": 5.77, "stable_charges": null, "transition_levels": [{"charges": "+4/+1", "above_valence_band_eV": null, "below_conduction_band_eV": null}, {"charges": "+1/-2", "above_valence_band_eV": null, "below_conduction_band_eV": null}]}, "structure": {"cell": {"a": 5.814, "b": 5.865, "c": 10.07, "beta": 125.03}, "sites": [["Sr", "4e", 0.2583, 0.0328, 0.7505], ["Y", "2a", 0, 0, 0], ["Sb", "2d", 0.5, 0, 0.5], ["O", "4e", 0.1893, 0.0201, 0.2651], ["O", "4e", 0.2683, 0.7008, 0.039], ["O", "4e", 0.3438, 0.228, 0.0414]], "relaxed_in": "r²SCAN", "starting_structure": "a calculated one from the Materials Project"}, "ground_state": {"method": "r²SCAN", "program": "our DFT code", "energy_above_hull_meV_per_atom": 0, "magnetic_order": "none"}, "notes_on_the_results": {"notes": ["The study in r²SCAN has these doubts. The closed shell at a charge of 0 came out unstable beside a stable open one, from whose structure it wasn't started. So a lower form or spin of it may have been missed, and its energy and levels aren't settled. With the Fermi level at the valence-band top, Y on Sr's site and a distant vacancy of Y together cost 2.4 eV less, so there this vacancy may turn into such a pair. By this method a hole also traps itself in the perfect crystal, by 0.66 eV, so no more than the rest of its depth binds it to the defect. The hybrid ran only on its structures, so a level beside a charge of 0 isn't settled here either.", "As the Fermi level rises through the gap, the defect's charge seems to go from +4 to +1, then −2. (+4/+1) isn't settled: at a charge of +3, no state was found that holds its electron, but with a calculated band mass of 0.45 free-electron masses that would be bound too tightly for a hydrogen-like model. Whatever that state's energy, the charges +4 and +2 cross 0.22 eV above the valence-band top and 5.55 eV below the conduction-band bottom. The charge of +1 may not be stable at all, since the state at a charge of +3 may lie lower. (+1/−2) isn't settled, and came out 1.18 eV above the valence-band top and 4.59 eV below the conduction-band bottom. It takes more than one electron at once (negative U), and there the charge 0 lies 0.34 eV higher and −1 lies 0.10 eV higher.", "Counting from the valence-band top, the study from r²SCAN's energies, in the same gap, has (+4/+1) unsettled at 0.09 eV; (+1/−1) unsettled at 0.93 eV; (−1/−2) at 1.48 eV. That study's energy at a charge of −1 isn't plain r²SCAN's, whose self-interaction tends to spread a carrier. The trapped hole's energy is taken from its orbital, as calculated in the same structure without that carrier. Not all of that study's levels are settled.", "At a charge of −2, its 8 nearest O (at first 2.53 to 2.93 Å away) move about 0.2 Å outwards. At a charge of +1, with one unpaired electron and 94% of the atoms' spin on two O, one O atom nearby moves 1.2 Å, and then has 1 O at 1.35 Å, while one other O atom moves 0.9 Å. At a charge of +4, one O atom nearby moves 2.4 Å towards the site, and then has 2 O at 1.49 Å, while one other O atom moves 1.4 Å, and 5 atoms have between them formed 3 O–O bonds of 1.49 Å.", "At a charge of +1, HSE06 leaves a force of 1.5 eV/Å, net of any in the perfect cell, on an atom, so that state might gain up to some tenths of an eV by relaxing. With self-interaction taken out, the study in r²SCAN traps a hole 1.48 eV from the valence-band top, at a charge of −1. Methods can differ by half an eV or more on such a carrier, even on one structure.", "These further numbers aren't settled. By HSE06's own states, at +4, +2, +1, 0, −1 and −2, (+4/+1) lies 0.15 eV above the valence-band top.", "HSE06 often makes so wide a gap too narrow, by a few tenths of an eV or, in the widest, by over 2 eV, so levels may lie further from one edge or both than is given, and one just inside the true gap may be missed.", "The remaining notes are on the crystal's structure and ground state.", "Learned potentials relaxed some other structures of this formula and put them higher, and DFT didn't calculate them, so one may still be lower."]}, "run_times": {"this_property": ["Our DFT code, r²SCAN single point (20 atoms, 36 k-points): 12 s on 4 vCPUs (AMD EPYC).", "Our DFT code, HSE06 single point with band energies (20 atoms, 24 k-points, bands at 4 k-points): 97 s on 16 vCPUs (AMD EPYC).", "Our DFT code, r²SCAN single point with band energies (20 atoms, 64 k-points, bands at 4 k-points): 16 s on 4 vCPUs (AMD EPYC).", "Our DFT code, r²SCAN DFPT Γ-point phonons, permittivity and Born charges with their ground state (20 atoms, 36 k-points, further k-points of its own for the field's response): 40 s on 16 vCPUs (AMD EPYC).", "pydefect, finite-size charge corrections, 58 runs: 2 to 4 s each on 4 vCPUs, summing to 2.4 min.", "Its runs, timed or not, include those on the perfect crystal, and the semilocal search for the defect's structures."]}}